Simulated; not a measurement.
{"formula": "La2Pd3Ag", "space_group": "Pnma", "property": "relaxed structure and formation energy", "method": {"name": "r²SCAN", "program": "dft", "known_error": "On alloys and other crystals with few anions or none in our tests, it missed measured formation enthalpies by 0.05 eV per atom and volumes by 1.5% on average. Its competing phases and elements may have used any of our builds. Put on one zero, their energies agreed within 0.13 meV per atom in nine of ten, but about one magnetic run in fifty ended in another state."}, "notes": ["A learned potential took the relaxation's first steps, and DFT finished it. No distortion of lower symmetry was looked for, except any that an order of spins or orbitals brings, so the crystal may be unstable against one.", "The hull is built from a list of measured and predicted phases of these elements, in the same method. Most of those were relaxed by a learned potential and then loosely by DFT, which in a few left the potential's cell as it was.", "In our tests the cohesive energies of 22 transition metals missed by 0.4 eV per atom on average, and a compound carries its elements' errors in proportion.", "The states at the Fermi level are averaged over about 0.1 eV.", "A label such as La1 counts that element's sites, in the structure's order.", "The formation energy is relative to double hcp La, fcc Pd (ferromagnetic in r²SCAN, unlike the real metal; the moments lower that metal by about 10 meV per Pd atom) and fcc Ag.", "Our list of phases has no other structure of this formula, so none was compared."], "structure": {"cell": {"a": 7.44, "b": 4.021, "c": 17.679}, "sites": [["La", "4c", 0.1034, 0.25, 0.2068], ["La", "4c", 0.157, 0.25, 0.4285], ["Pd", "4c", 0.0947, 0.25, 0.6537], ["Pd", "4c", 0.2123, 0.25, 0.8095], ["Pd", "4c", 0.2685, 0.25, 0.052], ["Ag", "4c", 0.4873, 0.25, 0.5601]], "relaxed_in": "r²SCAN", "before_relaxation": {"source": "a calculated one from the Alexandria database", "space_group": "Pnma", "cell": {"a": 7.527, "b": 4.012, "c": 17.804}, "sites": [["La", "4c", 0.1036, 0.25, 0.2073], ["La", "4c", 0.1586, 0.25, 0.4289], ["Pd", "4c", 0.0908, 0.25, 0.6548], ["Pd", "4c", 0.2101, 0.25, 0.8092], ["Pd", "4c", 0.2719, 0.25, 0.0525], ["Ag", "4c", 0.4879, 0.25, 0.5604]]}}, "values": {"formation_energy_eV_per_atom": -0.715, "energy_above_hull_meV_per_atom": 32, "cohesive_energy_eV_per_atom": 4.55, "band_gap_eV": 0.0, "states_at_fermi_level_per_eV_per_atom": 0.54, "unenhanced_sommerfeld_coefficient_mJ_per_K2_per_mol_of_atoms": 1.27, "density_g_per_cm3": 8.85, "volume_Å3_per_atom": 22.04, "magnetic_order": "none", "dimensions_of_bonding": 3, "is_polar": false, "nearest_neighbours_Å": {"Pd–Ag": 2.77, "Pd–Pd": 2.88, "La–Pd": 2.91}, "neighbours": {"La1": "9 Pd at 3.00 to 3.51 Å, 2 Ag at 3.35 Å and 6 La (1 at 3.94, 4 at 4.02 and 1 at 4.09 Å)", "La2": "7 Pd at 2.91 to 3.11 Å, 3 Ag (2 at 3.33 and 1 at 3.38 Å) and 6 La at 3.94 to 4.09 Å [1 more Pd at 4.01 Å]", "Pd1": "4 Pd (2 at 2.88, 1 at 2.89 and 1 at 2.92 Å), 6 La (2 at 3.11, 2 at 3.16 and 2 at 3.51 Å) and 1 Ag at 3.36 Å", "Pd2": "1 Ag at 2.85 Å, 2 Pd at 2.89 and 2.92 Å and 6 La (2 at 3.04, 2 at 3.07 and 2 at 3.11 Å)", "Pd3": "3 Ag (2 at 2.77 and 1 at 2.88 Å), 2 Pd at 2.88 Å and 4 La (1 at 2.91, 1 at 3.00 and 2 at 3.02 Å)", "Ag": "5 Pd (4 at 2.77 to 2.88 and 1 at 3.36 Å), 2 Ag at 2.93 Å and 5 La (2 at 3.33, 2 at 3.35 and 1 at 3.38 Å) [distorted cuboctahedron]"}, "lowest_mixture_of_other_formulas": [{"formula": "LaPdAg", "space_group": "Pnma", "share_of_atoms": 0.5, "formation_energy_eV_per_atom": -0.636, "structure_is_by_analogy": true}, {"formula": "La3Pd5", "space_group": "Fdd2", "share_of_atoms": 0.333, "formation_energy_eV_per_atom": -0.879, "structure_is_by_analogy": true}, {"formula": "LaPd3", "space_group": "Pm-3m", "share_of_atoms": 0.167, "formation_energy_eV_per_atom": -0.82, "structure_is_from": "the Materials Project"}], "energy_above_that_mixture_meV_per_atom": 32}, "notes_on_the_results": {"notes": ["The relaxed crystal is itself among the listed phases, one from Alexandria.", "No lower state came from starting with parallel or opposed spins."]}, "run_times": {"relaxation_and_ground_state": ["The learned potential PET-MAD, first guess at the structure, which DFT may not use (24 atoms): 19 s on 4 vCPUs (AMD EPYC).", "r²SCAN single point, 2 runs (24 atoms): 43 s (64 k-points, light settings) and 57 s (20 k-points, spin-polarised) on 4 vCPUs (Intel Xeon).", "r²SCAN single point, 11 runs: from 20 s (24 atoms, 64 k-points, spin-polarised, light settings) to 91 s (48 atoms, 32 k-points, spin-polarised, light settings) on 16 vCPUs, summing to 8.3 min.", "r²SCAN relaxation (24 atoms, 84 k-points, 5 steps): 46 s on 16 vCPUs (Intel Xeon).", "r²SCAN single point with band energies (24 atoms, 100 k-points, bands at 120 k-points): 80 s on 16 vCPUs (Intel Xeon).", "Together these used 2.9 vCPU-hours."]}}